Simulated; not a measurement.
{"formula": "TiTa5C3", "space_group": "C2/m", "property": "orbital make-up of the electronic states", "method": {"name": "r²SCAN, with Löwdin's projections of the states", "program": "our DFT code", "known_error": "In our tests on 61 crystals, our DFT code and VASP agreed within 0.05 eV on a centre and 1 point on a share nine times in ten, but another choice of orbitals often changes a share by 10 to 60% of itself, and typically moves a centre by 0.1 eV, or by 0.3 for an early metal's d and 0.7 for a metal's p."}, "notes": ["Our DFT code projects the states on free atoms' orbitals, made orthogonal by Löwdin's method, and our own script averages over energy, so counts and shares are approximate.", "A shell's centre is the mean energy of the middle 80% of its filled states, over all its element's atoms, and its marks are the means around their 10% and 90% points. Its count includes its share of the bonds, so a formally empty shell has one too.", "Energies are from the Fermi level, and states are counted down to −17 eV. A shell may have gaps between its marks, so its centre is a mean and needn't be a level. Weight in a distant band can pull a mark far out, and the centre too.", "Densities of states are of both spins, and are converged to about 5%, except beside narrow peaks and in dips. Those at the Fermi level are averaged over about 0.1 eV, so beside a steep edge they take in its tail.", "The rest of the states lies in shells that aren't named, such as most elements' outer s, or in no orbital, as between the atoms. Most metals' empty p shells aren't projected on, so their neighbours' counts and shares take in part of that weight.", "These states are calculated without spin–orbit coupling, which would split Ta 5d."], "structure": {"cell": {"a": 9.599, "b": 7.268, "c": 7.878, "beta": 114.99}, "sites": [["Ti", "4i", 0.0986, 0, 0.303], ["Ta", "4g", 0, 0.2934, 0], ["Ta", "4i", 0.234, 0, 0.0312], ["Ta", "4i", 0.4313, 0, 0.6361], ["Ta", "8j", 0.1647, 0.2055, 0.6649], ["C", "2a", 0, 0, 0], ["C", "2c", 0, 0, 0.5], ["C", "4i", 0.3308, 0, 0.3342], ["C", "4i", 0.3327, 0, 0.8333]], "relaxed_in": "r²SCAN", "starting_structure": "a calculated one from the Alexandria database"}, "values": {"filled_shells": {"Ti 3d": {"electrons_per_atom": 2.8, "centre_eV": -2.4, "lower_mark_eV": -6.5, "upper_mark_eV": -0.5}, "Ta 5d": {"electrons_per_atom": 3.9, "centre_eV": -3.16, "lower_mark_eV": -7.9, "upper_mark_eV": -0.9}, "C 2p": {"electrons_per_atom": 3.3, "centre_eV": -4.8, "lower_mark_eV": -6.6, "upper_mark_eV": -2.8}}, "states_at_the_fermi_level_per_eV_per_atom": 0.42, "mean_states_per_eV_per_atom_in_ranges_from_the_fermi_level": {"−1.5 to 0 eV": 0.41, "−0.3 to 0 eV": 0.39, "0 to 0.3 eV": 0.45, "0 to 1.5 eV": 0.56}, "shares_at_the_fermi_level_percent": {"Ta 5d": 69, "Ti 3d": 20, "C 2p": 6, "the rest": 6}, "states_at_the_fermi_level_per_eV_per_atom_of_its_element": {"Ti 3d": 0.74, "Ta 5d": 0.52, "C 2p": 0.079}}, "ground_state": {"method": "r²SCAN", "program": "our DFT code", "energy_above_hull_meV_per_atom": 115, "magnetic_order": "none"}, "notes_on_the_results": {"notes": ["Within 1.5 eV of the Fermi level the density of states, per eV and atom and averaged over about 0.1 eV, is highest (0.70) at +1.45 eV. Within 1.5 eV of the Fermi level it is lowest (0.32) at −0.60 eV."]}, "run_times": {"this_property": ["Our DFT code, r²SCAN single point with density of states (18 atoms, 245 k-points, 1,296-point k-mesh for the density of states): 58 s on 16 vCPUs (AMD EPYC)."]}}